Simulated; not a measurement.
{"material": "amorphous SiO₂/largely crystalline HfO₂ with an oxide layer of 75% Mg and 25% Ba", "family": "dipole layers between amorphous silica and largely crystalline hafnia", "design": {"dopant": "Mg", "codopant": "Ba", "share": 25}, "added_cations_1e14_per_cm2": {"Ba": 1.81, "Mg": 5.44}, "method": "Learned potentials made this structure. NEP89 quenched the two films, and PET-MAD relaxed them, and then, with every mass set to 25 u, melted the middle of the stack at 5000 K, held it at 3200 K for 4.5 ps, cooled it to 1400 K in 9 ps and then to 100 K, and relaxed it. r²SCAN at 500 eV (PAW, Γ point, dipole correction) then relaxed it for up to 12 steps, towards 0.12 eV/Å. Atoms tagged 0 stayed where the potentials put them, and those tagged 2 moved as one body. The undoped stacks' and crystalline oxides' values were calculated beforehand in the DFT code, with the same PAW files. A threshold shift is the vacuum step of a blank, which is the same stack with a layer of HfO₂, less this stack's.", "check_against_measurements": "This method missed its check: for six elements, differences between mean shifts were 0.32 V off, where 0.25 was allowed and predicting no change gives 0.44. That supports a large change's direction, and not its size. The other quantities are unchecked. No measured shift was compared for Ba.", "limits": "There is no silicon channel, gate metal or fixed charge, and the layer was put at the interface by hand. The potentials have no explicit long-range electrostatics. PET-MAD's energies favour large dipoles more than r²SCAN's do, so it probably exaggerates differences between layers. The slab's free faces can set its gap. The melt's height is fixed by an assumed volume for each oxide, which the added thickness mostly repeats.", "note": "This is one small glass. Its step scatters from glass to glass by 0.6 to 1.2 V, depending on the layer, so only the mean of many is a prediction. A state's shares are as the DFT code divides it among the atoms, and another division would give other shares.", "zero_of_the_shifts": "The blank only adds HfO₂ to HfO₂, which should shift nothing, yet its vacuum step lies 0.26 ± 0.05 V from that of the stack with no layer, for an unknown cause. So the zero of these shifts is unsure by about that much, and those from the blank were mostly more negative than the measured ones.", "threshold_shift_of_all_cells_V": {"mean": -0.705, "standard_error": 0.079, "cells": 128, "mean_from_the_stack_with_no_layer": -0.441}, "r2SCAN": {"vacuum_step_hafnia_less_silica_eV": 0.557, "slab_gap_eV": 3.504, "highest_filled_state_shares": {"O": 0.95, "Si": 0.0, "Hf": 0.05, "Mg": 0.0, "Ba": 0.0}, "lowest_empty_state_shares": {"O": 0.64, "Si": 0.28, "Hf": 0.04, "Mg": 0.01, "Ba": 0.03}, "threshold_shift_V": -2.197, "largest_force_left_eV_per_angstrom": 0.099, "dopants": {"Ba": {"effective_coordination_number": 5.8, "oxygen_bond_angstrom": 2.763, "share_of_its_oxygens_on_Si": 0.6, "share_of_its_oxygens_on_Hf": 0.53}, "Mg": {"effective_coordination_number": 4.37, "oxygen_bond_angstrom": 2.008, "share_of_its_oxygens_on_Si": 0.52, "share_of_its_oxygens_on_Hf": 0.67}}, "Si_O_Si_bridges": 40, "oxygens_on_one_Si": 16, "O_O_bonds": 0}, "HSE06_on_that_structure": {"vacuum_step_hafnia_less_silica_eV": 0.525, "slab_gap_eV": 4.475}, "structure_from_the_learned_potentials": {"cell_angstrom": [10.5, 10.5, 28.0], "elements": "O O Si O Si O Si O O O O Si O Si O O Si O O O O O O Si O O O O Si O O O Si Si Si O O Si O O Si O Si O O Si Si O O Si O Si Si O Si Si O O O O O O O O O O O Si O O Si Si O O Hf Hf O O O Hf Hf O O O O Hf Hf O Hf O Hf Hf O O O O O O O Hf Hf O O O O O O O O O Hf Hf O O O Hf Hf O O Hf O Hf O O O O Hf O Hf Hf O Hf Hf O O O O O Hf O Hf O O O O O O O Mg Mg Ba Mg Mg O O Mg O Ba O Mg", "tags": "0000110011101101010100000011000010000101101100111010111101000110010010101112212211121221222121112122111121111221121212222122211122211222121212211111111111111111", "positions_angstrom": [[2.664, 7.051, 7.279], [5.564, 3.476, 7.751], [6.219, 0.589, 6.781], [2.446, 10.055, 8.691], [3.638, 3.227, 11.713], [7.321, 9.787, 9.765], [6.163, 3.412, 6.25], [1.375, 8.033, 5.246], [7.562, 7.51, 13.075], [6.584, 6.633, 9.794], [10.172, 7.858, 12.131], [8.824, 4.387, 7.068], [5.324, 6.258, 12.057], [8.012, 1.046, 12.03], [7.292, 1.156, 7.893], [0.8, 5.933, 10.501], [5.41, 6.345, 5.757], [4.003, 7.012, 9.687], [6.736, 7.254, 5.447], [9.831, 0.094, 9.169], [0.376, 8.959, 7.498], [8.032, 5.595, 7.748], [9.531, 3.603, 8.309], [0.558, 3.048, 8.331], [3.46, 4.846, 8.329], [6.916, 9.828, 6.046], [4.622, 3.276, 12.933], [2.879, 1.757, 11.867], [0.179, 8.973, 5.9], [4.008, 6.889, 5.063], [3.392, 2.081, 8.351], [5.607, 4.732, 5.433], [1.809, 6.133, 15.276], [7.649, 8.38, 6.238], [3.836, 6.4, 8.206], [9.908, 4.815, 5.928], [5.872, 1.86, 5.784], [10.174, 9.394, 12.749], [5.21, 6.528, 7.355], [0.825, 8.559, 10.003], [0.99, 4.398, 11.056], [7.77, 8.082, 7.849], [5.294, 7.123, 10.68], [9.073, 7.094, 9.853], [9.162, 8.438, 5.601], [3.307, 0.58, 7.728], [7.851, 6.811, 8.816], [8.755, 3.145, 15.792], [2.484, 4.371, 11.671], [0.934, 4.253, 5.822], [4.462, 3.278, 10.239], [4.21, 3.451, 8.615], [8.183, 0.502, 9.233], [5.247, 8.102, 14.18], [0.71, 9.695, 8.866], [6.044, 6.916, 13.395], [0.987, 2.714, 5.201], [8.532, 2.053, 13.157], [1.383, 4.032, 7.352], [1.86, 5.415, 5.189], [4.829, 0.07, 7.477], [1.046, 3.256, 9.845], [8.076, 1.616, 10.485], [2.594, 0.757, 6.274], [7.766, 3.491, 6.269], [6.594, 0.341, 12.387], [0.278, 0.039, 5.393], [2.464, 6.873, 5.659], [5.443, 8.611, 11.229], [0.528, 1.597, 7.582], [10.487, 7.307, 10.603], [1.073, 1.298, 6.052], [6.098, 3.225, 15.706], [10.39, 7.004, 19.118], [7.2, 4.943, 16.046], [2.628, 8.67, 22.517], [1.157, 8.673, 21.123], [10.067, 7.906, 16.619], [9.128, 8.681, 20.916], [2.63, 1.668, 22.516], [8.699, 7.194, 18.026], [0.936, 2.636, 14.321], [3.681, 0.111, 14.279], [1.482, 10.421, 22.937], [6.713, 1.457, 18.044], [2.629, 5.166, 22.514], [0.045, 3.419, 21.401], [5.492, 3.516, 19.339], [7.882, 5.171, 22.501], [3.927, 6.918, 22.886], [5.292, 6.92, 21.411], [8.441, 0.226, 18.845], [3.926, 10.419, 22.892], [4.949, 10.342, 19.302], [10.266, 10.475, 19.273], [5.356, 6.953, 19.311], [9.128, 1.67, 20.919], [2.962, 6.658, 18.652], [1.16, 5.168, 21.118], [5.29, 10.42, 21.413], [9.651, 3.518, 13.906], [8.156, 5.35, 17.737], [1.362, 0.201, 15.548], [8.582, 5.22, 14.411], [3.874, 8.674, 20.93], [5.956, 5.699, 14.465], [8.965, 10.161, 11.978], [1.229, 5.542, 16.706], [6.698, 0.005, 15.355], [6.404, 8.671, 21.117], [5.293, 3.419, 21.41], [4.64, 1.791, 18.669], [3.693, 1.013, 17.07], [6.406, 1.668, 21.124], [9.024, 0.654, 16.985], [0.047, 6.92, 21.399], [4.358, 5.08, 18.668], [9.179, 6.923, 22.869], [6.736, 10.418, 22.935], [7.881, 8.671, 22.502], [9.132, 5.172, 20.916], [1.336, 7.32, 17.769], [1.482, 3.42, 22.937], [9.177, 10.423, 22.879], [3.878, 1.667, 20.93], [2.322, 9.125, 17.981], [9.17, 7.135, 14.555], [2.372, 7.645, 15.77], [7.884, 1.669, 22.506], [0.044, 10.423, 21.404], [3.926, 3.416, 22.886], [4.149, 8.484, 18.857], [3.106, 9.884, 16.172], [6.406, 5.171, 21.116], [6.737, 3.424, 22.932], [1.484, 6.917, 22.932], [4.73, 8.617, 16.861], [9.177, 3.422, 22.872], [7.332, 1.689, 16.165], [3.878, 5.166, 20.93], [2.035, 1.066, 13.605], [1.16, 1.671, 21.121], [6.738, 6.922, 22.93], [7.695, 8.964, 18.194], [3.254, 3.406, 18.246], [7.704, 7.235, 16.002], [3.166, 5.385, 14.864], [5.29, 5.502, 16.949], [7.383, 8.9, 11.506], [10.185, 9.862, 16.061], [1.152, 2.723, 17.023], [5.533, 10.059, 13.875], [6.624, 8.899, 16.452], [9.697, 9.155, 14.271], [0.525, 6.275, 14.306], [4.695, 4.168, 14.571], [10.32, 4.09, 12.096], [4.875, 0.396, 10.468], [1.021, 10.218, 12.613], [4.442, 6.875, 15.674]]}, "structure_after_r2SCAN": {"cell_angstrom": [10.5, 10.5, 28.0], "elements": "O O Si O Si O Si O O O O Si O Si O O Si O O O O O O Si O O O O Si O O O Si Si Si O O Si O O Si O Si O O Si Si O O Si O Si Si O Si Si O O O O O O O O O O O Si O O Si Si O O Hf Hf O O O Hf Hf O O O O Hf Hf O Hf O Hf Hf O O O O O O O Hf Hf O O O O O O O O O Hf Hf O O O Hf Hf O O Hf O Hf O O O O Hf O Hf Hf O Hf Hf O O O O O Hf O Hf O O O O O O O Mg Mg Ba Mg Mg O O Mg O Ba O Mg", "tags": "0000110011101101010100000011000010000101101100111010111101000110010010101112212211121221222121112122111121111221121212222122211122211222121212211111111111111111", "positions_angstrom": [[2.664, 7.051, 7.279], [5.564, 3.476, 7.751], [6.219, 0.589, 6.781], [2.446, 10.055, 8.691], [3.733, 3.152, 11.689], [7.388, 9.758, 9.733], [6.163, 3.412, 6.25], [1.375, 8.033, 5.246], [7.774, 7.354, 12.92], [6.635, 6.636, 9.768], [10.328, 7.743, 12.102], [8.824, 4.387, 7.068], [5.44, 6.158, 11.986], [8.198, 0.938, 12.014], [7.292, 1.156, 7.893], [0.886, 5.853, 10.426], [5.41, 6.345, 5.757], [4.044, 7.008, 9.682], [6.736, 7.254, 5.447], [9.883, 0.08, 9.158], [0.376, 8.959, 7.498], [8.032, 5.595, 7.748], [9.531, 3.603, 8.309], [0.558, 3.048, 8.331], [3.46, 4.846, 8.329], [6.916, 9.828, 6.046], [4.786, 3.13, 12.848], [2.981, 1.68, 11.8], [0.179, 8.973, 5.9], [4.008, 6.889, 5.063], [3.392, 2.081, 8.351], [5.607, 4.732, 5.433], [2.128, 5.937, 15.096], [7.649, 8.38, 6.238], [3.836, 6.4, 8.206], [9.908, 4.815, 5.928], [5.872, 1.86, 5.784], [10.344, 9.291, 12.703], [5.21, 6.528, 7.355], [0.885, 8.501, 9.964], [1.098, 4.338, 11.032], [7.77, 8.082, 7.849], [5.349, 7.095, 10.672], [9.154, 7.06, 9.81], [9.162, 8.438, 5.601], [3.307, 0.58, 7.728], [7.897, 6.812, 8.811], [9.06, 3.03, 15.745], [2.591, 4.309, 11.643], [0.934, 4.253, 5.822], [4.528, 3.259, 10.206], [4.21, 3.451, 8.615], [8.238, 0.486, 9.22], [5.496, 7.914, 14.09], [0.745, 9.67, 8.87], [6.284, 6.741, 13.291], [0.987, 2.714, 5.201], [8.767, 1.895, 13.159], [1.383, 4.032, 7.352], [1.86, 5.415, 5.189], [4.829, 0.07, 7.477], [1.105, 3.203, 9.819], [8.186, 1.571, 10.487], [2.594, 0.757, 6.274], [7.766, 3.491, 6.269], [6.791, 0.221, 12.35], [0.278, 0.039, 5.393], [2.464, 6.873, 5.659], [5.536, 8.573, 11.229], [0.528, 1.597, 7.582], [10.58, 7.228, 10.561], [1.073, 1.298, 6.052], [6.431, 3.011, 15.567], [10.773, 6.702, 18.959], [7.515, 4.766, 15.948], [3.081, 8.36, 22.325], [1.61, 8.363, 20.931], [10.413, 7.685, 16.502], [9.581, 8.372, 20.724], [3.083, 1.358, 22.324], [9.055, 7.019, 17.935], [1.203, 2.466, 14.273], [3.94, -0.071, 14.144], [1.935, 10.112, 22.746], [7.058, 1.22, 17.88], [3.082, 4.856, 22.322], [0.498, 3.11, 21.209], [5.885, 3.232, 19.144], [8.335, 4.862, 22.309], [4.38, 6.609, 22.695], [5.745, 6.611, 21.219], [8.849, 0.073, 18.722], [4.378, 10.11, 22.7], [5.364, 10.041, 19.118], [10.681, 10.214, 19.049], [5.754, 6.666, 19.116], [9.582, 1.361, 20.727], [3.326, 6.373, 18.505], [1.613, 4.859, 20.926], [5.742, 10.111, 21.222], [9.926, 3.357, 13.888], [8.439, 5.208, 17.64], [1.664, -0.009, 15.46], [8.884, 5.072, 14.314], [4.327, 8.365, 20.739], [6.277, 5.5, 14.322], [9.146, 10.051, 11.902], [1.571, 5.305, 16.515], [7.025, -0.191, 15.239], [6.857, 8.362, 20.926], [5.746, 3.11, 21.219], [5.007, 1.495, 18.527], [4.029, 0.752, 16.939], [6.859, 1.359, 20.932], [9.403, 0.547, 16.861], [0.5, 6.611, 21.208], [4.711, 4.787, 18.524], [9.632, 6.614, 22.677], [7.189, 10.109, 22.744], [8.334, 8.362, 22.311], [9.585, 4.863, 20.724], [1.703, 7.048, 17.623], [1.935, 3.111, 22.746], [9.63, 10.114, 22.687], [4.331, 1.358, 20.738], [2.691, 8.851, 17.847], [9.465, 6.972, 14.432], [2.7, 7.437, 15.623], [8.336, 1.36, 22.315], [0.497, 10.114, 21.212], [4.379, 3.106, 22.695], [4.527, 8.194, 18.69], [3.419, 9.635, 16.05], [6.859, 4.862, 20.925], [7.19, 3.114, 22.74], [1.937, 6.608, 22.74], [5.08, 8.402, 16.702], [9.63, 3.112, 22.68], [7.67, 1.496, 16.029], [4.331, 4.857, 20.738], [2.265, 0.884, 13.569], [1.613, 1.362, 20.93], [7.191, 6.613, 22.738], [8.1, 8.82, 18.058], [3.596, 3.125, 18.145], [8.023, 7.069, 15.888], [3.483, 5.21, 14.661], [5.577, 5.246, 16.766], [7.506, 8.818, 11.456], [10.502, 9.654, 16.021], [1.455, 2.44, 17.008], [5.79, 9.862, 13.822], [6.98, 8.729, 16.365], [9.893, 9.043, 14.225], [0.829, 6.138, 14.153], [5.008, 3.976, 14.504], [10.438, 4.004, 12.058], [5.005, 0.388, 10.5], [1.203, 10.092, 12.547], [4.747, 6.668, 15.554]]}, "run_times": ["melt and quench of 2 cells with the learned potential PET-MAD, 64 runs (160 atoms): 1,922 to 4,741 s each on 4 vCPUs (AMD EPYC, Intel Xeon).", "r²SCAN relaxation, 128 runs (160 atoms): 96 to 1,049 s each on 16 vCPUs (AMD EPYC, Intel Xeon).", "HSE06 single point, 4 runs (160 atoms): 416 to 700 s each on 16 vCPUs (AMD EPYC, Intel Xeon)."]}